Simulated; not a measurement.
{"formula": "C18H13N3", "space_group": "P-1", "property": "band gap", "method": {"name": "HSE06, without phonons or spin–orbit coupling, but for the values that name the coupling", "program": "dft", "known_error": ""}, "notes": ["HSE06's band edges were sought on its k-mesh, at points where the ground state's bands lie at or near their edges, and where its own levels pointed to a narrower gap. So a place that symmetry doesn't fix is usually taken from those bands, and is only rough.", "Coordinates of k are in the reciprocal axes of the conventional cell."], "structure": {"cell": {"a": 7.206, "b": 8.537, "c": 10.785, "alpha": 77.09, "beta": 89.44, "gamma": 89.04}, "sites": [["C", "2i", 0.0134, 0.4325, 0.1791], ["C", "2i", 0.0218, 0.2887, 0.1381], ["C", "2i", 0.0687, 0.5644, 0.7039], ["C", "2i", 0.1176, 0.8471, 0.6834], ["C", "2i", 0.1363, 0.7085, 0.6343], ["C", "2i", 0.1925, 0.9832, 0.5888], ["C", "2i", 0.1968, 0.796, 0.2232], ["C", "2i", 0.2183, 0.7519, 0.5055], ["C", "2i", 0.2506, 0.9274, 0.4807], ["C", "2i", 0.2484, 0.8319, 0.0959], ["C", "2i", 0.2791, 0.2373, 0.5027], ["C", "2i", 0.3055, 0.6895, 0.3122], ["C", "2i", 0.3326, 0.0358, 0.3811], ["C", "2i", 0.346, 0.1938, 0.3935], ["C", "2i", 0.4073, 0.7632, 0.0533], ["C", "2i", 0.4612, 0.6154, 0.2701], ["C", "2i", 0.4621, 0.8035, 0.9156], ["C", "2i", 0.488, 0.3458, 0.8573], ["H", "2i", 0.0738, 0.5398, 0.1209], ["H", "2i", 0.084, 0.286, 0.0464], ["H", "2i", 0.076, 0.455, 0.6685], ["H", "2i", 0.0724, 0.8498, 0.2542], ["H", "2i", 0.1642, 0.9158, 0.0277], ["H", "2i", 0.2842, 0.3621, 0.5098], ["H", "2i", 0.3829, 1.0003, 0.2966], ["H", "2i", 0.3638, 0.4008, 0.888], ["H", "2i", 0.4169, 0.7103, 0.8677], ["H", "2i", 0.4053, 0.2848, 0.3178], ["H", "2i", 0.3875, 0.1877, 0.0958], ["H", "2i", 0.4557, 0.468, 0.6609], ["H", "2i", 0.3984, 0.9169, 0.8664], ["N", "2i", 0.0419, 0.8518, 0.7952], ["N", "2i", 0.2042, 0.1335, 0.6019], ["N", "2i", 0.2534, 0.6465, 0.4402]], "relaxed_in": "r²SCAN+rVV10", "starting_structure": "a measured one from the Crystallography Open Database"}, "values": {"band_gap_eV": 2.8, "gap_type": "indirect, but nearly direct", "valence_top_at": "zone-boundary point k = (0, 0.5, 0)", "conduction_bottom_at": "near k = (−0.21, 0.47, 0.25)", "least_direct_gap_eV": 2.82, "least_direct_gap_at": "near k = (0.22, 0.47, −0.09)", "band_gap_with_spin_orbit_eV": 2.8}, "ground_state": {"method": "r²SCAN+rVV10", "program": "dft", "energy_above_hull_meV_per_atom": 213, "band_gap_eV": 2.0, "magnetic_order": "none"}, "notes_on_the_results": {"notes": ["At their nearest, the two edges' k-points lie 0.24 Å⁻¹ apart.", "Spin–orbit coupling doesn't change the gap in r²SCAN on this structure, and so is taken not to change HSE06's.", "The remaining notes are on the crystal's structure and ground state.", "Its volume ends 8% smaller than in the measured structure from which it began. The calculation leaves out thermal and zero-point expansion."]}, "run_times": {"this_property": ["HSE06 single point with band energies (68 atoms, 18 k-points, bands at 8 k-points): 70 s on 32 vCPUs (Intel Xeon).", "r²SCAN single point, 2 runs (68 atoms): 19 s (18 k-points) and 39 s (72 k-points) on 16 vCPUs (Intel Xeon).", "r²SCAN single point with band energies, 3 runs (68 atoms, 18 k-points): from 29 s (bands at 45 k-points) to 43 s (bands at 95 k-points) on 16 vCPUs (Intel Xeon), summing to 1.9 min.", "r²SCAN+SOC single point with band energies (68 atoms, 18 k-points, with a search for the band edges over many further k-points): 67 s on 16 vCPUs (Intel Xeon).", "Together these used 1.7 vCPU-hours.", "Of these, the runs added for a study of the band edges with spin–orbit coupling (methods run: r²SCAN, r²SCAN+SOC) used 63 vCPU-minutes.", "A calculation may also rest on runs that weren't added for it."]}}